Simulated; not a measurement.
{"formula": "BaSm2CoO5", "space_group": "Immm", "property": "magnetic ordering temperature, exchange couplings and magnons", "method": {"name": "r²SCAN linear response, with a classical Monte Carlo", "program": "Our DFT code and UppASD 6.0.2", "known_error": "On insulators it came within a fifth of the measured ordering temperature for 10 of 16 in our first test, but within a quarter for only 3 of 11 in a second, where it gave 0.5 to 5 times the measured one."}, "notes": ["The spins are turned slightly, with all the electrons free to relax, and the energy is mapped on E = −Σ J e·e over pairs of unit vectors, so a positive J favours parallel spins.", "The response is on a k-mesh of 75 points, with 192 empty bands and a smearing of 0.05 eV.", "The response leaves out the U with which the crystal was relaxed.", "The Curie–Weiss temperature is much rougher than an ordering temperature, and can have the wrong sign where couplings compete.", "A coupling's neighbours are the number of such pairs that an atom of its first site has, on average.", "With the same couplings, quantum spins S would have mean-field and Curie–Weiss temperatures (S + 1)/S times as large as these classical ones.", "The remaining notes are on the crystal's structure and ground state.", "Sm is calculated as trivalent, with its 4f electrons held in the core, so their moment and levels are left out. Its PAW file is pslibrary's, regenerated with an added f projector that was set by agreement with VASP.", "Sm's empty 4f level may really lie below the conduction band, and narrow the gap.", "In our tests on oxides, the gap in r²SCAN with a U missed measured ones by 0.5 eV on average, and was about as often too wide as too narrow.", "r²SCAN+U can choose the wrong magnetic order, or give one to a crystal that really has none."], "caution": "Some of these results are doubtful; see the notes after them.", "values": {"neel_temperature_without_4f_moments_K": null, "mean_field_temperature_without_4f_moments_K": 305, "curie_weiss_temperature_without_4f_moments_K": -299, "model_keeps_the_order": true, "magnon_bandwidth_meV": 55, "fastest_magnon_speed_km_per_s": 32, "mean_spins_with_what_they_induce_μB": {"Co": 2.91}, "chief_couplings": [{"pair": "Co–Co", "distance_Å": 3.79, "neighbours": 2, "spins": "opposed", "J_meV": -38.8}, {"pair": "Co–Co", "distance_Å": 6.83, "neighbours": 8, "spins": "half opposed", "J_meV": -0.1}, {"pair": "Co–Co", "distance_Å": 7.58, "neighbours": 2, "spins": "parallel", "J_meV": 0.6}]}, "structure": {"cell": {"a": 3.79, "b": 5.889, "c": 11.718}, "sites": [["Ba", "2a", 0, 0, 0], ["Sm", "4j", 0.5, 0, 0.2969], ["Co", "2c", 0.5, 0.5, 0], ["O", "2d", 0.5, 0, 0.5], ["O", "8l", 0, 0.2421, 0.3523]], "relaxed_in": "r²SCAN+U (U = 2.3 eV on Co)", "starting_structure": "a measured one from the Crystallography Open Database"}, "ground_state": {"method": "r²SCAN+U", "program": "our DFT code", "energy_above_hull_meV_per_atom": 0, "magnetic_order_without_4f_moments": "antiferromagnetic"}, "notes_on_the_results": {"notes": ["In this calculation it is an insulator. The 4f spins of Sm are left out, since those electrons are held in the core. So these results are for the other spins alone. In the real crystal the 4f spins couple to those, which can change the order, its temperature and its magnons, most where the other spins' own couplings are weak.", "All of one atom's couplings add up to: Co +78.8 meV. In such a sum each counts as positive where it favours this order. The model fades them out between 7 and 14 Å, and each sum is of the faded ones, though the chief couplings are given whole. In the model, parallel spins lie 78 meV per spin above this order, with the structure held.", "In the model this order is stable against every small turn, so no spiral, canting or other order lies lower.", "In a classical Monte Carlo (UppASD) it orders at 14 K, against 305 K in mean field. Its couplings of over a twentieth of the strongest join the spins only into chains. The Monte Carlo's figure then rests on what little holds the order together, and on the shape of the sample that was simulated, so it isn't given as a value. Whether and where the real crystal orders would also depend on quantum fluctuations and on the anisotropy, which is left out.", "The magnons are from linear spin-wave theory without anisotropy. The long waves' speed in the slowest direction couldn't be settled."]}, "run_times": {"this_property": ["Our DFT code, r²SCAN single point (18 atoms, 60 k-points, spin-polarised, light settings): 10 s on 16 vCPUs (AMD EPYC).", "Our DFT code, r²SCAN single point with exchange couplings (18 atoms, 75 k-points, spin-polarised): 2.9 min on 16 vCPUs (AMD EPYC).", "UppASD, classical Heisenberg Monte Carlo temperature scan with the model's ground state and spin waves (2 spins and 88 couplings per cell, supercells of some thousands of spins): 20 s on 16 vCPUs (AMD EPYC).", "Together these used 54 vCPU-minutes."]}}